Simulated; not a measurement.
{"formula": "Bi2FeGaO6", "space_group": "P1", "property": "electric field gradients and quadrupole couplings", "method": {"name": "r²SCAN+U (U = 2.5 eV on Fe)", "program": "dft", "known_error": "In our tests on 74 crystals, none a known magnet or with a U, 83 quadrupole couplings lay typically 10% from the measured ones, but small ones can be far off, and in four salts with nearly degenerate d orbitals Fe's Mössbauer splittings were mostly 1.6 to 3 times too large."}, "notes": ["The gradients are for atoms at rest. Vzz is the tensor's principal value of largest size. A coupling is the size of eQVzz/h, for the isotope's tabulated quadrupole moment Q (Stone, IAEA, INDC(NDS)-0833, 2021, and for Bi arXiv:2503.19488). A site's number counts its element's sites in the structure's order. The gradients are calculated with harder PAW data than usual, which can change the gradients at elements other than Bi by about a tenth.", "Spin–orbit coupling is left out, which can move the gradients at and beside Bi. In our tests it moved some heavy elements' by next to nothing, and Bi's in Bi₂Se₃ by over half.", "The gradients are those of the magnetic state, whose order, uneven filling of the orbitals or slight distortion can give a site a gradient or an asymmetry that the structure's symmetry forbids. Where it makes a site's atoms differ, the largest is given. An NQR line leaves out the hyperfine field of that order, which would split it.", "The remaining notes are on the crystal's structure and ground state.", "In our tests on oxides, the gap in r²SCAN with a U missed measured ones by 0.5 eV on average, and was about as often too wide as too narrow.", "With spin–orbit coupling a gap in r²SCAN+U is usually too narrow, so it needn't be nearer the real one than the gap without.", "r²SCAN+U can choose the wrong magnetic order, or give one to a crystal that really has none."], "caution": "Some of these results are doubtful; see the notes after them.", "values": {"sites": {"Bi1": {"Vzz_1e21_V_per_m2": -41.5, "asymmetry": 0.2, "Vzz_axis": "at 35° to its shortest bond (to O)", "isotope": "209Bi", "quadrupole_coupling_size_MHz": 423, "highest_NQR_line_MHz": 70.3}, "Bi2": {"Vzz_1e21_V_per_m2": -34.5, "asymmetry": 0.43, "Vzz_axis": "at 14° to its shortest bond (to O)", "isotope": "209Bi", "quadrupole_coupling_size_MHz": 352, "highest_NQR_line_MHz": 57.7}, "Fe": {"Vzz_1e21_V_per_m2": -3.1, "asymmetry": 0.49}, "Ga": {"Vzz_1e21_V_per_m2": -3.6, "asymmetry": 0.95, "isotope": "69Ga", "quadrupole_coupling_size_MHz": 14.9, "highest_NQR_line_MHz": 8.48}, "O1": {"Vzz_1e21_V_per_m2": -3.76, "asymmetry": 0.37, "isotope": "17O", "quadrupole_coupling_size_MHz": 2.33, "highest_NQR_line_MHz": 0.681}, "O2": {"Vzz_1e21_V_per_m2": -1.51, "asymmetry": 0.51, "isotope": "17O", "quadrupole_coupling_size_MHz": 0.935, "highest_NQR_line_MHz": 0.268}, "O3": {"Vzz_1e21_V_per_m2": -5.88, "asymmetry": 0.34, "isotope": "17O", "quadrupole_coupling_size_MHz": 3.64, "highest_NQR_line_MHz": 1.07}, "O4": {"Vzz_1e21_V_per_m2": -2.37, "asymmetry": 0.71, "isotope": "17O", "quadrupole_coupling_size_MHz": 1.47, "highest_NQR_line_MHz": 0.407}, "O5": {"Vzz_1e21_V_per_m2": 4.71, "asymmetry": 0.8, "isotope": "17O", "quadrupole_coupling_size_MHz": 2.92, "highest_NQR_line_MHz": 0.797}, "O6": {"Vzz_1e21_V_per_m2": 2.25, "asymmetry": 0.74, "isotope": "17O", "quadrupole_coupling_size_MHz": 1.39, "highest_NQR_line_MHz": 0.385}}}, "structure": {"cell": {"a": 3.812, "b": 5.996, "c": 6.049, "alpha": 75.39, "beta": 87.4, "gamma": 87.63}, "sites": [["Bi", "1a", 0, 0, 0], ["Bi", "1a", -0.0485, 0.5078, 0.5097], ["Fe", "1a", 0.5426, 0.5333, 0.0449], ["Ga", "1a", 0.5436, 0.0289, 0.5475], ["O", "1a", 0.0449, 0.0831, 0.6183], ["O", "1a", 0.0405, 0.6066, 0.1032], ["O", "1a", 0.5599, 0.3389, 0.3614], ["O", "1a", 0.5432, 0.8669, 0.8722], ["O", "1a", 0.5854, 0.8196, 0.3733], ["O", "1a", 0.592, 0.3549, 0.8374]], "relaxed_in": "r²SCAN+U (U = 2.5 eV on Fe)", "starting_structure": "a calculated one from the Materials Project"}, "ground_state": {"method": "r²SCAN+U", "program": "dft", "energy_above_hull_meV_per_atom": 20, "magnetic_order": "antiferromagnetic"}, "notes_on_the_results": {"notes": ["By Löwdin's projections, Bi1's p orbital along the axis of Vzz holds 0.64 electrons, and the two across it 0.52 each on average; Bi2's p orbital along the axis of Vzz holds 0.61 electrons, and the two across it 0.52 each on average. These counts move charge from anions to cations, so they compare only between sites with like neighbours, and to about 0.03 electron. In our tests an imbalance of under 0.2 electron followed the gradient poorly.", "Where the asymmetry is near 1, Vzz's sign and axis say little."]}, "run_times": {"this_property": ["r²SCAN+U single point with electric field gradients (20 atoms, 150 k-points, spin-polarised, 800 eV cutoff): 3.1 min on 16 vCPUs (AMD EPYC).", "r²SCAN+U single point (20 atoms, 150 k-points, spin-polarised): 98 s on 16 vCPUs (AMD EPYC).", "Together these used 76 vCPU-minutes."]}}